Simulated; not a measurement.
{"formula": "KCu4Sb2", "space_group": "R-3m", "property": "Mössbauer parameters", "of": {"nucleus": "121Sb"}, "method": {"name": "r²SCAN", "program": "dft", "known_error": "In our tests its isomer shifts missed 16 measured ones by 0.5 mm/s on average, and its quadrupole couplings missed 83 measured ones of various elements, three of them Sb's, by 10% in the median."}, "notes": ["The parameters are for atoms at rest. Velocities are for the γ ray of 37.13 keV. The coupling is eQVzz, for the ground level's tabulated quadrupole moment Q of −543 mb (Stone, IAEA, INDC(NDS)-0833, 2021).", "The isomer shift is against InSb, from the density at the nucleus by a straight line that is fitted to the measured shifts of 16 sites. In our tests that line put InSb itself at +0.47 mm/s, and not at zero. How well it ranks similar crystals hasn't been tested.", "Spin–orbit coupling is left out, which can move the gradients at and beside Sb. In our tests it moved some heavy elements' by next to nothing, and Bi's in Bi₂Se₃ by over half."], "structure": {"cell": {"a": 4.264, "c": 27.53}, "sites": [["K", "3a", 0, 0, 0], ["Cu", "6c", 0, 0, 0.1442], ["Cu", "6c", 0, 0, 0.454], ["Sb", "6c", 0, 0, 0.2411]], "relaxed_in": "r²SCAN", "starting_structure": "a calculated one from the Materials Project"}, "values": {"sites": {"Sb": {"isomer_shift_mm_per_s": 0.67, "quadrupole_coupling_mm_per_s": 2.72, "Vzz_1e21_V_per_m2": -6.19, "asymmetry": 0, "Vzz_axis": "along c (towards a neighbouring Cu)"}}}, "ground_state": {"method": "r²SCAN", "program": "dft", "energy_above_hull_meV_per_atom": 6, "magnetic_order": "none"}, "notes_on_the_results": {"notes": ["By Löwdin's projections, Sb's valence shell holds 1.72 s and 4.16 p electrons, of which the p orbital along the axis of Vzz holds 1.46 electrons, and the two across it 1.35 each on average. These counts move charge from anions to cations, so they compare only between sites with like neighbours, and to about 0.03 electron. In our tests an imbalance of under 0.2 electron followed the gradient poorly. In a few test crystals an s electron was worth about −19 mm/s of shift, and a p electron +1."]}, "run_times": {"this_property": ["r²SCAN single point with electric field gradients (7 atoms, 3,267 k-points): 16 s on 16 vCPUs (AMD EPYC).", "r²SCAN single point with electric field gradients (7 atoms, 1,350 k-points): 24 s on 4 vCPUs (AMD EPYC).", "r²SCAN single point (7 atoms, 722 k-points): 17 s on 4 vCPUs (AMD EPYC).", "Together these used 7.0 vCPU-minutes."]}}